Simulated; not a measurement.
{"formula": "RbPO3", "space_group": "P2_1/c", "property": "relaxed structure and formation energy", "method": {"name": "r²SCAN", "program": "dft", "known_error": "On oxides and halides in our tests, it missed measured formation enthalpies by 0.07 eV per atom and volumes by 1% on average. Its competing phases and elements may have used any of our builds. Put on one zero, their energies agreed within 0.13 meV per atom in nine of ten, but about one magnetic run in fifty ended in another state."}, "notes": ["A learned potential took the relaxation's first steps, and DFT finished it. No distortion of lower symmetry was looked for, except any that an order of spins or orbitals brings, so the crystal may be unstable against one.", "The hull is built from a list of measured and predicted phases of these elements, in the same method. Most of those were relaxed by a learned potential and then loosely by DFT, which in a few left the potential's cell as it was.", "A label such as Rb1 counts that element's sites, in the structure's order.", "The formation energy is relative to bcc Rb, black P (measured enthalpies usually start from red P or else from white P, which lies higher) and O₂ molecules.", "The relaxed crystal is itself among the listed phases, one from the Materials Project.", "The gap in r²SCAN is typically 20 to 30% too narrow, by our tests."], "structure": {"cell": {"a": 11.875, "b": 4.617, "c": 14.586, "beta": 116.24}, "sites": [["Rb", "4e", 0.0677, 0.2112, 0.3657], ["Rb", "4e", 0.3986, 0.7417, 0.0714], ["P", "4e", 0.2175, 0.1904, 0.1688], ["P", "4e", 0.3075, 0.6884, 0.309], ["O", "4e", 0.0897, 0.214, 0.1629], ["O", "4e", 0.2022, 0.7079, 0.3379], ["O", "4e", 0.2403, 0.2429, 0.5787], ["O", "4e", 0.274, 0.6315, 0.7047], ["O", "4e", 0.317, 0.1308, 0.7675], ["O", "4e", 0.437, 0.7416, 0.8865]], "relaxed_in": "r²SCAN", "before_relaxation": {"source": "a calculated one from the Materials Project", "space_group": "P2_1/c", "cell": {"a": 11.863, "b": 4.606, "c": 14.518, "beta": 116.38}, "sites": [["Rb", "4e", 0.0672, 0.2078, 0.3654], ["Rb", "4e", 0.4, 0.7383, 0.0715], ["P", "4e", 0.2174, 0.1866, 0.1664], ["P", "4e", 0.3057, 0.6845, 0.3077], ["O", "4e", 0.0887, 0.212, 0.1579], ["O", "4e", 0.1999, 0.7045, 0.3357], ["O", "4e", 0.2432, 0.2478, 0.5776], ["O", "4e", 0.2728, 0.6353, 0.7033], ["O", "4e", 0.3153, 0.1343, 0.7662], ["O", "4e", 0.435, 0.7454, 0.886]]}}, "values": {"formation_energy_eV_per_atom": -2.444, "energy_above_hull_meV_per_atom": 0, "cohesive_energy_eV_per_atom": 4.98, "band_gap_eV": 5.7, "gap_is_direct": false, "least_direct_gap_eV": 5.73, "density_g_per_cm3": 3.05, "volume_Å3_per_atom": 17.93, "magnetic_order": "none", "dimensions_of_bonding": 3, "is_polar": false, "nearest_neighbours_Å": {"P–O": 1.49, "Rb–O": 2.85}, "neighbours": {"Rb1": "7 O at 2.87 to 3.27 Å [2 more O at 3.79 to 3.89 Å]", "Rb2": "8 O at 2.85 to 3.20 Å [1 more O at 3.81 Å]", "P1 and P2": "4 O at 1.49 to 1.63 Å", "O1, O3 and O6": "1 P at 1.49 Å and 3 Rb at 2.85 to 3.08 Å", "O2": "1 P at 1.49 Å and 4 Rb at 2.92 to 3.27 Å", "O4 and O5": "2 P at 1.62 to 1.63 Å (131 to 132° apart) and 1 Rb at 2.97 to 3.20 Å"}, "shortest_distances_of_other_pairs_Å": {"Rb–P": 3.5, "Rb–Rb": 3.81}, "lowest_mixture_of_other_formulas": [{"formula": "Rb5P3O10", "space_group": "C2/c", "share_of_atoms": 0.6, "formation_energy_eV_per_atom": -2.433, "structure_is_by_analogy": true}, {"formula": "RbP3O8", "space_group": "P-3", "share_of_atoms": 0.4, "formation_energy_eV_per_atom": -2.255, "structure_is_from": "OQMD"}], "energy_above_that_mixture_meV_per_atom": -83}, "notes_on_the_results": {"notes": ["Through its 4 O, each P shares corners with 2 P (P–O–P 131 to 132°). That count leaves out Rb.", "Another structure of this formula, a measured one (COD 2310557) in space group P2_1/c too, lies 2 meV per atom below the crystal, which counts as a tie, and its volume is about 7% smaller.", "No moments survive from a start with parallel spins.", "The band gap is indirect, from the zone-boundary point k = (0.5, 0, 0) to Γ. At their nearest, the two edges' k-points lie 0.29 Å⁻¹ apart. The least direct gap lies at Γ. Here k is in the reciprocal axes of the conventional cell."]}, "run_times": {"relaxation_and_ground_state": ["The learned potential PET-MAD, first guess at the structure, which DFT may not use (40 atoms): 19 s on 4 vCPUs (AMD EPYC).", "r²SCAN single point, 2 runs (40 atoms): 21 s (16 k-points, spin-polarised) and 23 s (60 k-points) on 16 vCPUs (AMD EPYC).", "r²SCAN relaxation (40 atoms, 16 k-points, 6 steps): 16 s on 16 vCPUs (AMD EPYC).", "r²SCAN single point with band energies, 2 runs (40 atoms, 16 k-points): 16 s (bands at 25 k-points) and 27 s (bands at 44 k-points) on 16 vCPUs (AMD EPYC).", "Together these used 29 vCPU-minutes."]}}